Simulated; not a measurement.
{"formula": "WMo3", "space_group": "R-3m", "property": "shifts of the vibrations at Γ with pressure", "method": {"name": "harmonic modes at Γ, from force constants by perturbation theory in r²SCAN, in cells with 2% less and more volume, with the shape and atoms relaxed", "program": "The DFT code, with our own scripts for the modes and their slopes", "known_error": "In our only test on a metal, Sb, the slope was nearly twice the measured one, while in 14 insulators without moments, half of 62 measured slopes, all under 10 cm⁻¹ per GPa, were met within 0.4."}, "notes": ["A Grüneisen parameter is −d ln ν/d ln V, and a slope is that times the frequency over the bulk modulus, both at zero pressure and 0 K.", "In our tests, two codes' Grüneisen parameters differed by up to 0.15 for lines above 170 cm⁻¹, and mostly by up to 0.4 for those from 90 to 150, and none under 90 was compared. For a line near 90 cm⁻¹ that pressure softens fast, they were −5.9 and −4.4.", "In our tests on 20 non-magnetic metals in r²SCAN, 1.5 times the k-points along each axis changed the highest line's Grüneisen parameter by 3% or less in 18, and by 10 and 14% in the other two.", "The k-points can move a metal's low modes far: in our tests a denser mesh raised one by half in one metal, and made a large imaginary one real in another.", "The values leave out spin–orbit coupling."], "caution": "Some of these results are doubtful; see the notes after them.", "values": {"highest_mode_slope_cm-1_per_GPa": 2.1, "highest_mode_gruneisen_parameter": 2.19, "least_gruneisen_parameter_of_modes_from_50_cm-1": 0.93, "modes": [{"frequency_cm-1": 145, "symmetry": "Eu", "allowed_in": "infrared", "gruneisen_parameter": 2.0, "slope_cm-1_per_GPa": 1.0, "kinetic_energy_and_motion": "Mo 65%, W 35%"}, {"frequency_cm-1": 150, "symmetry": "A2u", "allowed_in": "infrared", "gruneisen_parameter": 1.7, "slope_cm-1_per_GPa": 0.9, "kinetic_energy_and_motion": "W 53%, Mo 47%"}, {"frequency_cm-1": 188, "symmetry": "A2u", "allowed_in": "infrared", "gruneisen_parameter": 1.24, "slope_cm-1_per_GPa": 0.8, "kinetic_energy_and_motion": "Mo 92%"}, {"frequency_cm-1": 198, "symmetry": "Eu", "allowed_in": "infrared", "gruneisen_parameter": 0.93, "slope_cm-1_per_GPa": 0.7, "kinetic_energy_and_motion": "Mo 91%"}, {"frequency_cm-1": 259, "symmetry": "Eu", "allowed_in": "infrared", "gruneisen_parameter": 2.16, "slope_cm-1_per_GPa": 2.0, "kinetic_energy_and_motion": "Mo 83%, W 17%"}, {"frequency_cm-1": 274, "symmetry": "A1u", "allowed_in": "neither Raman nor infrared", "gruneisen_parameter": 2.19, "slope_cm-1_per_GPa": 2.1, "kinetic_energy_and_motion": "Mo 100%"}], "bulk_modulus_GPa": 284, "percent_change_of_axes_for_1_percent_of_volume": {"a": 0.33, "c": 0.34}}, "structure": {"cell": {"a": 8.925, "c": 2.734}, "sites": [["W", "3a", 0, 0, 0], ["Mo", "9e", 0.5, 0, 0]], "relaxed_in": "r²SCAN", "starting_structure": "a calculated one from the Alexandria database"}, "ground_state": {"method": "r²SCAN", "program": "dft", "energy_above_hull_meV_per_atom": 4, "magnetic_order": "none"}, "notes_on_the_results": {"notes": ["If it's really a metal, free electrons largely hide the infrared lines.", "A separate calculation of its harmonic spectrum, by frozen waves, found no imaginary mode at its own wavevectors."]}, "run_times": {"this_property": ["r²SCAN relaxation in a fixed cell, 5 runs (4 atoms, 3,456 k-points, 1 step): 7 to 8 s each on 16 vCPUs, summing to 37 s.", "r²SCAN DFPT Γ-point phonons with their ground state, 3 runs (4 atoms, 3,456 k-points): 4.7 to 10 min each on 16 vCPUs (AMD EPYC), summing to 24 min.", "Together these used 6.6 vCPU-hours."]}}